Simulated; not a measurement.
{"formula": "Sc4MgSnC2", "space_group": "P-6m2", "property": "magnetic ground state among collinear orders", "method": {"name": "r²SCAN", "program": "dft", "known_error": "On metals with no moment on V to Ni or in an f shell in our tests, it told rightly whether a magnet has a net moment or is an antiferromagnet in 4 of 7, gave moments to 7 of 18 that have no magnetic order, and made weak magnets' moments several times too large. Its competing phases and elements may have used any of our builds. Put on one zero, their energies agreed within 0.13 meV per atom in nine of ten, but about one magnetic run in fifty ended in another state."}, "notes": ["The moments are spins alone, and a site's is that within a sphere whose radius is about 0.4 of its atom's shortest bond.", "A label such as Sc2 counts that element's sites, in the structure's order.", "The values leave out spin–orbit coupling."], "caution": "Some of these results are doubtful; see the notes after them.", "values": {"magnetic_order": "antiferromagnetic", "kind_of_order_is_decided_in_this_method": true, "net_moment_μB_per_formula_unit": 0.0, "site_moments_μB": {"Sc2": [0.11, -0.11]}, "list_of_orders": [{"order": "the ground state's order", "energy_meV_per_magnetic_atom": -16.6}, {"order": "parallel spins", "energy_meV_per_magnetic_atom": 0}, {"order": "no moments", "energy_meV_per_magnetic_atom": 11.9}]}, "structure": {"cell": {"a": 3.351, "c": 15.513}, "sites": [["Sc", "2g", 0, 0, 0.3393], ["Sc", "2h", "1/3", "2/3", 0.1826], ["Mg", "1a", 0, 0, 0], ["Sn", "1d", "1/3", "2/3", 0.5], ["C", "2i", "2/3", "1/3", 0.2609]], "relaxed_in": "r²SCAN", "starting_structure": "a calculated one from the Open Quantum Materials Database"}, "ground_state": {"method": "r²SCAN", "program": "dft", "energy_above_hull_meV_per_atom": 98}, "notes_on_the_results": {"notes": ["By their coarse meshes of k-points, the list's energies can be several meV off.", "Spins are parallel out to 3.35 Å, and opposed in all of the Sc2–Sc2 pairs at 5.66 Å and in none at 5.80 Å. The spins form alternating (001) layers, 5.7 to 9.8 Å apart. Only some starts reach its moments, and DFT often gives such a metal moments that the real one lacks, so this one's may not be real.", "This is the lowest state found from six collinear starts. The list's distances and energies, per magnetic atom, are from rougher runs with fewer k-points, on the structure relaxed from parallel spins. With the two compared states relaxed and with the full k-points, this state lies 14.1 meV per magnetic atom below parallel spins. Most of the moment lies outside the spheres of the atoms that count as magnetic, so these energies aren't couplings between those atoms' spins. The atoms that count as magnetic here are half of the Sc."]}}